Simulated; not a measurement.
{"formula": "Sr2MgMoO6", "space_group": "I4/m", "property": "Seebeck coefficient against doping and temperature", "of": {"carriers": "holes"}, "method": {"name": "Boltzmann equation at a constant relaxation time, on r²SCAN's bands with spin–orbit coupling", "program": "The DFT code and BoltzTraP2 26.3.1"}, "notes": ["BoltzTraP2 interpolated the bands from 213 k-points that symmetry leaves distinct, and misses further points near the edges by about 1 meV.", "Each mass is that of one parabolic band with as many holes and the same conductivity or Seebeck coefficient.", "The values without an axis are for grains of all orientations side by side.", "While one sign of carrier conducts, the coefficient depends on how the relaxation time changes with energy, and not on its length. The second set of values has scattering in proportion to the density of states, which in doped crystals missed measurements by more, nearly always falling short, and sometimes had the wrong sign.", "Doping only moves the Fermi level in the static crystal's bands, which is crude at 10²¹ per cm³. Phonon drag and polarons are left out, and whether the crystal can be so doped or so heated isn't calculated.", "The remaining notes are on the crystal's structure and ground state.", "A measured crystal that otherwise matches it is reported with a distortion to a lower symmetry, which the calculated one lacks.", "The gap in r²SCAN is typically 20 to 30% too narrow, by our tests."], "caution": "Some of these results are doubtful; see the notes after them.", "structure": {"cell": {"a": 5.559, "c": 7.96}, "sites": [["Sr", "4d", 0, 0.5, 0.25], ["Mg", "2a", 0, 0, 0], ["Mo", "2b", 0, 0, 0.5], ["O", "4e", 0, 0, 0.259], ["O", "8h", 0.2239, 0.2946, 0]], "relaxed_in": "r²SCAN", "starting_structure": "a calculated one from the Materials Project"}, "values": {"net_doping_per_cm3": [1e+18, 1e+19, 1e+20, 1e+21], "seebeck_coefficient_microvolt_per_K": {"300 K": [744, 545, 347, 156], "600 K": [814, 615, 417, 221], "900 K": [852, 653, 455, 258]}, "seebeck_coefficient_with_scattering_by_density_of_states_microvolt_per_K": {"300 K": [716, 517, 320, 130], "600 K": [782, 583, 385, 189], "900 K": [820, 621, 423, 226]}, "seebeck_coefficient_by_axis_microvolt_per_K": {"a": {"300 K": [747, 549, 351, 162], "600 K": [823, 625, 427, 232], "900 K": [861, 663, 465, 267]}, "c": {"300 K": [741, 542, 344, 150], "600 K": [804, 606, 408, 211], "900 K": [842, 643, 445, 248]}}, "conductivity_over_relaxation_time_1e18_per_ohm_m_s": {"300 K": [0.013, 0.13, 1.3, 12], "600 K": [0.011, 0.12, 1.1, 11], "900 K": [0.01, 0.1, 1.0, 9.8]}, "conductivity_over_relaxation_time_by_axis_1e18_per_ohm_m_s": {"a": {"300 K": [0.0087, 0.087, 0.87, 8.6], "600 K": [0.0084, 0.084, 0.83, 8.3], "900 K": [0.0077, 0.077, 0.77, 7.6]}, "c": {"300 K": [0.021, 0.21, 2.1, 20], "600 K": [0.018, 0.18, 1.8, 17], "900 K": [0.015, 0.15, 1.5, 14]}}, "fermi_level_below_the_valence_band_top_eV": {"300 K": [-0.17, -0.11, -0.04, 0.03], "600 K": [-0.38, -0.26, -0.14, -0.01], "900 K": [-0.61, -0.43, -0.25, -0.06]}, "conductivity_mass_in_electron_masses": {"300 K": [2.2, 2.2, 2.2, 2.3], "600 K": [2.5, 2.5, 2.5, 2.5], "900 K": [2.8, 2.8, 2.8, 2.9]}, "seebeck_mass_in_electron_masses": {"300 K": [6.9, 6.9, 6.9, 6.4], "600 K": [6.0, 6.0, 5.9, 5.8], "900 K": [5.3, 5.3, 5.3, 5.2]}, "highest_power_factor_over_relaxation_time_1e10_W_per_m_K2_s": {"300 K": 30, "600 K": 55, "900 K": 65}, "doping_at_that_power_factor_per_cm3": {"300 K": 9e+20, "600 K": 1e+21, "900 K": 1e+21}, "seebeck_coefficient_at_that_power_factor_microvolt_per_K": {"300 K": 162, "600 K": 221, "900 K": 258}, "gap_of_these_bands_eV": 2.56}, "ground_state": {"method": "r²SCAN", "program": "dft", "energy_above_hull_meV_per_atom": 0, "magnetic_order": "none"}, "notes_on_the_results": {"notes": ["The bands have a gap of 2.56 eV, against a gap of 2.57 eV without spin–orbit coupling.", "Within 0.3 eV of their top, the valence bands have maxima at Γ (one valley, shared by 2 bands), at the zone-boundary point k = (0, 0, 1) (one valley, 0.08 eV lower) and at a point near k = (0, 0, 0.29) (2 valleys, 0.18 eV lower). Here k is in the reciprocal axes of the conventional cell. Valleys with a barrier of under 15 meV between them count as one.", "The highest power factor is sought among the dopings of 10¹⁷ to 10²¹ per cm³ that give the coefficient the carriers' own sign, and leave the Fermi level within 0.5 eV of the gap. At 600 and 900 K it is still rising at one of those limits."], "on_the_method": {"known_error": "In our only tests with gaps over 1 eV in r²SCAN, on three oxides and TiCoSb, whose gaps reach 2.2 eV, it fell short of all 14 measured coefficients, typically by a third."}}, "run_times": {"this_property": ["r²SCAN+SOC single point with band energies, 2 runs (10 atoms, 4×4×4 k-mesh): 9 s (bands at 48 k-points) and 18 s (bands at 201 k-points) on 16 vCPUs (AMD EPYC).", "BoltzTraP2, band interpolation and Boltzmann transport (10 atoms, 12 bands, 213 irreducible k-points): 8 s on 4 vCPUs (AMD EPYC).", "BoltzTraP2, band interpolation and search for valleys (10 atoms, 12 bands, 213 irreducible k-points): 3 s on 4 vCPUs (AMD EPYC).", "Together these used 7.9 vCPU-minutes."]}}